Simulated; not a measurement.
{"formula": "SrIrAlSi2", "space_group": "I-4m2", "property": "orbital make-up of the electronic states", "method": {"name": "r²SCAN, with Löwdin's projections of the states", "program": "our DFT code", "known_error": "In our tests on 61 crystals, our DFT code and VASP agreed within 0.05 eV on a centre and 1 point on a share nine times in ten, but another choice of orbitals often changes a share by 10 to 60% of itself, and typically moves a centre by 0.1 eV, or by 0.3 for an early metal's d and 0.7 for a metal's p."}, "notes": ["Our DFT code projects the states on free atoms' orbitals, made orthogonal by Löwdin's method, and our own script averages over energy, so counts and shares are approximate.", "A shell's centre is the mean energy of the middle 80% of its filled states, over all its element's atoms, and its marks are the means around their 10% and 90% points. Its count includes its share of the bonds, so a formally empty shell has one too.", "Energies are from the Fermi level, and states are counted down to −12 eV, or −17 for Al 3p and Si 3p. A shell may have gaps between its marks, so its centre is a mean and needn't be a level. Weight in a distant band can pull a mark far out, and the centre too.", "Densities of states are of both spins, and are converged to about 5%, except beside narrow peaks and in dips. Those at the Fermi level are averaged over about 0.1 eV, so beside a steep edge they take in its tail.", "The rest of the states lies in shells that aren't named, such as most elements' outer s, or in no orbital, as between the atoms. Most metals' empty p shells aren't projected on, so their neighbours' counts and shares take in part of that weight.", "The empty d shell of Sr is projected on for the shares, and not for the counts.", "The d shell of Sr is wide enough to take in part of the neighbours' states, so its weight at the Fermi level can be too high.", "These states are calculated without spin–orbit coupling, which would split Ir 5d."], "values": {"filled_shells": {"Ir 5d": {"electrons_per_atom": 8.2, "centre_eV": -2.96, "lower_mark_eV": -5.2, "upper_mark_eV": -0.9}, "Al 3p": {"electrons_per_atom": 2.2, "centre_eV": -4.56, "lower_mark_eV": -9.4, "upper_mark_eV": -1.1}, "Si 3p": {"electrons_per_atom": 3.1, "centre_eV": -3.54, "lower_mark_eV": -6.7, "upper_mark_eV": -0.7}}, "states_at_the_fermi_level_per_eV_per_atom": 0.28, "mean_states_per_eV_per_atom_in_ranges_from_the_fermi_level": {"−1.5 to 0 eV": 0.5, "−0.3 to 0 eV": 0.44, "0 to 0.3 eV": 0.25, "0 to 1.5 eV": 0.24}, "shares_at_the_fermi_level_percent": {"Ir 5d": 33, "Si 3p": 29, "Sr 4d": 22, "Al 3p": 6, "the rest": 10}, "states_at_the_fermi_level_per_eV_per_atom_of_its_element": {"Sr 4d": 0.31, "Ir 5d": 0.46, "Al 3p": 0.082, "Si 3p": 0.2}}, "structure": {"cell": {"a": 4.083, "c": 10.788}, "sites": [["Sr", "2a", 0, 0, 0], ["Ir", "2c", 0, 0.5, 0.25], ["Al", "2d", 0, 0.5, 0.75], ["Si", "4e", 0, 0, 0.3813]], "relaxed_in": "r²SCAN", "starting_structure": "a calculated one from the Alexandria database"}, "ground_state": {"method": "r²SCAN", "program": "our DFT code", "energy_above_hull_meV_per_atom": 76, "magnetic_order": "none"}, "notes_on_the_results": {"notes": ["Within 1.5 eV of the Fermi level the density of states, per eV and atom and averaged over about 0.1 eV, is highest (0.62) at −1.10 eV. It stays above half of that from −2.12 to −0.08 eV, which reaches beyond those 1.5 eV. Within 1.5 eV of the Fermi level it is lowest (0.17) at +1.00 eV."]}, "run_times": {"this_property": ["Our DFT code, r²SCAN single point with density of states, 2 runs (5 atoms, 9×9×9 k-mesh, 17×17×17 k-mesh for the density of states): 29 to 47 s each on 4 vCPUs.", "Of these, the runs added for the analysis of the shells (methods run: r²SCAN) used 3.1 vCPU-minutes.", "Of these, the runs added for the analysis of the Fermi level (methods run: r²SCAN) used 1.9 vCPU-minutes.", "A calculation may also rest on runs that weren't added for it."]}}